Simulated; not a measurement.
{"film": "amorphous InGaZnO₄ of low density (5.24 g/cm³)", "defect": "one H in an oxygen vacancy", "method": "Plane-wave PAW DFT in VASP 6.6.1, with the potentials In_d, Ga_d_GW, Zn, O and H, at 450 eV, in a periodic amorphous cell of about 72 metal atoms, made self-consistent at the one k-point (¼, ¼, ¼). Each run begins with a rough one in PBEsol, which in a charged cell gives a BRMIX warning, as it starts from neutral atoms. Every run is a single point at a structure that r²SCAN relaxed in our DFT code, in a cell that a learned potential had quenched. A defect's structure is a minimum from a search about one site. It needn't be the lowest there, nor its charge the stable one. The cell has one defect for about 100 O, and a uniform background cancels any charge. Its O are matched to the perfect film's by the least movement, which also names any vacant site, and a distance from the defect is from the nearest of that site and its H. r²SCAN and LAK are meta-GGAs, and HSE06 is a screened hybrid. A hyperfine coupling, as ESR or ENDOR sees it, is between the cell's one unpaired electron and a nucleus, with the atoms at rest, scalar relativity and no spin–orbit coupling. It has an isotropic (Fermi contact) part and a dipolar one, and its principal values include both. The core's polarisation is included for O, and left out for the metals. The nuclear g-factors are 5.586 for ¹H, −0.758 for ¹⁷O, 1.231 for ¹¹⁵In, 1.344 for ⁶⁹Ga and 0.350 for ⁶⁷Zn, from PySCF's table. An atom's spin is that within its own sphere, so the atoms' spins add up to less than one, and H's small sphere holds only about 37% of a neutral H atom's. The spread is the share of the atoms over which the spin lies, by the participation ratio of their spins' sizes. The pattern's standard deviation is that in field of all the ESR lines together, resolved splittings included, from the couplings of all the cell's In, Ga and H, taken as those isotopes, over all directions, at a g of 2 and in a much greater field. It isn't one line's width, and where one nucleus gives most of it, ESR may see separate lines. In, Ga and Zn count as bonded to O within 2.65, 2.35 and 2.5 Å, and to H within 2.45, 2.2 and 2.25, and H to O within 1.3.", "film's_making": "The film is modelled by 8 cubic, periodic and stoichiometric cells of 168 atoms, with no surface and no hydrogen of their own. A learned potential cooled each from a melt, at 10 K/ps from 1,900 to 700 K, in a swollen box that it then released, which left it less dense, with wider voids. r²SCAN relaxed the cells to zero pressure, though a cube keeps a shear stress of about 1 GPa, and aged them: it put a vacancy (neutral, and +2) or a proton at each O, or a hydride beside each metal atom, relaxed, undid that and relaxed again, and kept any form that was over 0.04 eV lower with no O–O or metal–metal bond. A wider search can still find lower ones. A sputtered or ALD film isn't made so, and its structure may differ.", "known_errors": "Such a form is almost never the stable one, and many sites have none. Of about 2,100, 99% lay over the mean of the two neighbouring charges in HSE06, and a neutral H atom by 1.7 to 3.2 eV. In eight small radicals in r²SCAN, each element's largest principal values were on average within 3% of those of PySCF with all electrons. In another, whose spin lies in a p orbital of O, r²SCAN's isotropic part there was 50% too large, and HSE06's 4%. At a Zn with spin in its d shell, the core's term that is left out can exceed the isotropic coupling. In six defects' cells in r²SCAN, four k-points moved the largest isotropic coupling by at most 3%, though in three the gap closed, so a larger cell, which wasn't tried, might not hold the electron so. LAK's and HSE06's values are at r²SCAN's structure, and would differ at their own. No second code has repeated a film.", "lab_check": "Against the largest principal values at ten nuclei, of interstitial Zn in ZnSe, H in CaF₂, muonium in MgO and the radicals ZnH, GaO and InO, HSE06's median miss was 5%, with eight within 30%, which passes our bars of 15% and three quarters. r²SCAN's was 5%, and LAK's 6%. But the only Ga and In among them, in GaO and InO, were 46 and 68% too small in HSE06, 30 and 44% in r²SCAN, and 10 and 12% in LAK. We found no measured coupling of a vacancy, or in a film.", "series": "Hyperfine couplings: single H atoms in oxygen vacancies in amorphous InGaZnO₄ of low density (5.24 g/cm³)", "cell": {"name": "cell 1, site 110", "atoms_with_no_defect": "In24 Ga24 Zn24 O96", "side_Å": 13.43, "film's_density_g/cm³": 5.24}, "charge": "0", "hydrogen_is": "H on metal", "metals_about_the_vacant_site_in_the_perfect_film": "InGaZn", "atoms_within_4_Å_of_the_defect_or_described_below,_by_their_numbers_in_this_cell,_xyz_in_Å": "the vacant site: 0.04 0.25 0.07; H 167: 0.00 0.00 0.00; Ga 29: 1.01 -0.39 1.25; Zn 63: -1.03 -0.80 -1.17; O 107: 0.20 1.30 2.49; O 120: -1.27 2.56 -0.41; O 149: 2.04 -1.85 0.50; O 143: -2.82 -0.48 -0.40; O 142: 0.10 -2.31 -1.74; O 126: 2.51 0.72 1.50; O 138: 0.22 -1.42 2.54; Zn 71: -2.64 1.44 0.29; In 14: -0.09 3.06 1.27; O 147: -1.44 -0.32 -3.00; Ga 34: 1.70 -2.81 -1.00; O 72: -2.65 0.89 2.13; O 100: 1.58 3.38 0.06; In 16: -1.22 -0.21 3.41; In 2: 3.21 1.93 -0.24; In 7: -2.33 3.32 -2.00; In 6: -1.84 6.60 3.13; O 156: 1.59 3.70 2.77", "about_this_form": ["In r²SCAN this form's highest filled level lies over the conduction edge or within 0.3 eV of it, so in a larger cell the band may take its electrons."], "electrons": "one more than O²⁻, OH⁻, H⁻ and H₂ need", "energy_over_the_mean_of_the_two_neighbouring_charges'_forms_in_HSE06_in_dft,_which_is_positive_if_this_form_is_never_the_stable_one_eV": -0.0, "spin's_spread": {"r²SCAN": 0.048, "LAK": 0.043, "HSE06": 0.032}, "atom_with_the_most_spin_in_its_sphere": {"r²SCAN": "In 14", "LAK": "In 14", "HSE06": "In 14"}, "nuclei,_which_are_any_H_and_the_atoms_with_the_most_spin_or_contact_density": [{"nucleus": "¹H of atom 167", "neighbours_(and_how_many_O_each_metal_has)": "Ga at 1.65 Å (4 O), Zn at 1.75 Å (3 O); nearest O at 2.80 and 2.82 Å", "spin_in_s,_p_and_d": {"r²SCAN": "0.002 0.000 0.000", "LAK": "0.002 0.000 0.000", "HSE06": "0.002 0.000 0.000"}, "isotropic_coupling_MHz": {"r²SCAN": 9.2, "LAK": 8.5, "HSE06": 6.9}, "principal_values_MHz": {"r²SCAN": [8.4, 8.8, 10.4], "LAK": [7.7, 8.1, 9.7], "HSE06": [6.0, 6.5, 8.3]}}, {"nucleus": "¹¹⁵In of atom 14", "neighbours": "O at 2.09, 2.11, 2.16 and 2.34 Å; nearest metal Ga at 3.05 Å", "from_the_defect_Å": 3.05, "in_the_perfect_film": "O at 2.03, 2.03, 2.06 and 2.11 Å; nearest metal Zn at 3.01 Å", "moved_from_there_Å": 0.95, "spin_in_s,_p_and_d": {"r²SCAN": "0.137 0.059 0.000", "LAK": "0.148 0.067 -0.003", "HSE06": "0.176 0.063 0.003"}, "isotropic_coupling_MHz": {"r²SCAN": 4341, "LAK": 4489, "HSE06": 5091}, "principal_values_MHz": {"r²SCAN": [4281, 4284, 4456], "LAK": [4420, 4426, 4623], "HSE06": [5021, 5025, 5226]}}, {"nucleus": "¹⁷O of atom 120", "neighbours_(and_how_many_O_each_metal_has)": "Zn at 1.90 Å (4 O), In at 2.06 Å (5 O), In at 2.11 Å (4 O)", "from_the_defect_Å": 2.69, "in_the_perfect_film": "Zn at 1.92 Å (4 O), In at 2.03 Å (4 O), In at 2.05 Å (5 O)", "moved_from_there_Å": 0.36, "spin_in_s,_p_and_d": {"r²SCAN": "0.010 0.045 0.000", "LAK": "0.010 0.051 0.000", "HSE06": "0.012 0.046 0.000"}, "isotropic_coupling_MHz": {"r²SCAN": -94, "LAK": -94, "HSE06": -110}, "principal_values_MHz": {"r²SCAN": [-85, -86, -112], "LAK": [-85, -85, -112], "HSE06": [-100, -101, -130]}}, {"nucleus": "¹⁷O of atom 156", "neighbours_(and_how_many_O_each_metal_has)": "Ga at 1.93 Å (5 O), Zn at 1.97 Å (4 O), In at 2.18 Å (5 O), In at 2.34 Å (4 O)", "from_the_defect_Å": 4.65, "in_the_perfect_film": "Ga at 1.87 Å (4 O), Zn at 1.89 Å (4 O), In at 2.12 Å (5 O)", "moved_from_there_Å": 0.34, "spin_in_s,_p_and_d": {"r²SCAN": "0.006 0.034 0.000", "LAK": "0.006 0.036 0.000", "HSE06": "0.007 0.038 0.000"}, "isotropic_coupling_MHz": {"r²SCAN": -54.0, "LAK": -55.4, "HSE06": -62.3}, "principal_values_MHz": {"r²SCAN": [-47.1, -47.2, -67.6], "LAK": [-48.5, -48.8, -68.9], "HSE06": [-54.4, -54.4, -78.1]}}, {"nucleus": "¹¹⁵In of atom 7", "neighbours": "O at 2.06, 2.10, 2.13, 2.16 and 2.33 Å; nearest metal Zn at 2.98 Å", "from_the_defect_Å": 4.39, "in_the_perfect_film": "O at 2.05, 2.09, 2.12, 2.16 and 2.33 Å; nearest metal Zn at 2.99 Å", "moved_from_there_Å": 0.14, "spin_in_s,_p_and_d": {"r²SCAN": "0.011 0.003 0.001", "LAK": "0.010 0.002 0.000", "HSE06": "0.013 0.003 0.001"}, "isotropic_coupling_MHz": {"r²SCAN": 359, "LAK": 288, "HSE06": 357}, "principal_values_MHz": {"r²SCAN": [355, 356, 367], "LAK": [283, 284, 295], "HSE06": [352, 353, 366]}}, {"nucleus": "¹¹⁵In of atom 2", "neighbours": "O at 2.10, 2.12, 2.14, 2.20 and 2.23 Å; nearest metal Zn at 3.01 Å", "from_the_defect_Å": 3.61, "in_the_perfect_film": "O at 2.10, 2.12, 2.12, 2.22 and 2.25 Å; nearest metal Zn at 3.04 Å", "moved_from_there_Å": 0.07, "spin_in_s,_p_and_d": {"r²SCAN": "0.007 0.001 0.000", "LAK": "0.007 0.001 0.000", "HSE06": "0.007 0.001 0.000"}, "isotropic_coupling_MHz": {"r²SCAN": 225, "LAK": 184, "HSE06": 202}, "principal_values_MHz": {"r²SCAN": [224, 224, 227], "LAK": [183, 183, 186], "HSE06": [201, 201, 205]}}, {"nucleus": "¹¹⁵In of atom 6", "neighbours": "O at 2.07, 2.11, 2.16, 2.16 and 2.21 Å; nearest metal Ga at 2.99 Å", "from_the_defect_Å": 7.29, "in_the_perfect_film": "O at 2.07, 2.11, 2.16, 2.17 and 2.21 Å; nearest metal Ga at 2.98 Å", "moved_from_there_Å": 0.04, "spin_in_s,_p_and_d": {"r²SCAN": "0.005 0.001 0.000", "LAK": "0.004 0.000 0.000", "HSE06": "0.005 0.001 0.000"}, "isotropic_coupling_MHz": {"r²SCAN": 153, "LAK": 128, "HSE06": 132}, "principal_values_MHz": {"r²SCAN": [152, 153, 154], "LAK": [126, 128, 129], "HSE06": [131, 132, 134]}}], "ESR_pattern's_standard_deviation_mT": {"whole": {"r²SCAN": 448.7, "LAK": 462.8, "HSE06": 524.7}, "without_the_nucleus_that_adds_most": {"r²SCAN": 54.0, "LAK": 43.1, "HSE06": 48.2}}, "run_times": ["r²SCAN single point with spin, and hyperfine couplings, in VASP (168 atoms): 3,206 s on 16 vCPUs (AMD EPYC).", "LAK single point with spin, and hyperfine couplings, in VASP (168 atoms): 2,734 s on 16 vCPUs (AMD EPYC).", "HSE06 single point with spin, and hyperfine couplings, in VASP (168 atoms): 2,687 s on 32 vCPUs (AMD EPYC)."]}